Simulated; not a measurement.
{"property": "core-level binding energies and their shifts (XPS)", "surface": "Ru(0001), with a quarter layer of O in hcp hollows (2×2)", "species": "Hf(OtBu)4 (tetrakis(tert-butoxo)hafnium), adsorbed whole. Its Hf is bonded to 1 O of the surface; 2 of its O are each bonded to 1 Ru of the surface. Within the slab 1 Ru–O bond opened and 1 Ru–O bond formed.", "structure_from": "r²SCAN+rVV10 in our DFT code relaxed it, after a search with a learned potential. It's a structure in which the adsorbate stays whole, but not the lowest.", "series": ["Core levels after adsorption of compounds of Hf on Ru(0001), with a quarter layer of O in hcp hollows (2×2), changing the ligands", "Core levels after adsorption of Hf(OtBu)4 on metals with adsorbed O, changing the metal, with its usual cover of O", "Core levels after adsorption of Hf(OtBu)4 on the metals, nitrides and oxides that meet in selective deposition, changing the surface", "Core levels after adsorption of Hf(OtBu)4 on Ru(0001), changing how the surface is ended"], "slab": "The slab was cut from the bulk crystal, with 4 atomic layers. The lowest 2 are held at the bulk's places. Its pattern was then repeated in a wider cell. Here its cell has 112 Ru, 11 O, Hf, 16 C and 36 H in all, on 1.76 nm², which makes 0.57 of the added species per nm².", "definition": "A binding energy is the energy that takes one electron out of that atom's core shell, with the other electrons relaxed and the nuclei held, as in the main line of an X-ray photoelectron spectrum (XPS). It counts from the Fermi level. For a shift from a gas, the clean face's work function is added. A shift is this line less the other, so that a positive one is a higher binding energy. Its initial-state part is the change in the depth of the shell's Kohn–Sham level without a hole, and its final-state part is the rest, which is negative where the hole is better screened. Satellites, multiplets and vibrations are left out.", "method": "Plane-wave PAW DFT in VASP 6.6.1, in r²SCAN, RPBE and PBEsol, all on that one structure, with a cutoff of 450 eV, real-space projectors, Gaussian smearing of 0.15 eV, a shifted 3×3 mesh, and the Coulomb kernel cut off across the vacuum. The PAW files are Ru, O, Hf_sv_GW, C and H. Each energy is the difference of two self-consistent total energies, with and without the hole (ΔSCF). The hole is spherical and has no spin, and the rest of the core is frozen. The runs have no spin. The electron goes to the Fermi level. Our own classical correction, for a charge and its mirror image with the calculated dipole, takes out the repulsion of the hole's periodic images. Charges are Bader's, from critic2, and count the hole's own. They're only a rough guide to a shift, since a hole makes its atom's basin swell, and the border between two atoms of one element moves easily. So a species' gain of Bader electrons overstates what the hole draws from the slab, most of all where its atom is bonded to the surface. A bond here is a distance within about 0.4 Å of the sum of two covalent radii.", "scale": "The calculation gives only differences, so each functional is made to match one measured line of each element, which no shift depends on: Hf 4f7/2 at 14.2 eV from the Fermi level in hafnium (as given by the X-Ray Data Booklet); O 1s at 539.9 eV in H2O gas (as given by Ozaki et al., 2016); C 1s at 290.84 eV in CH4 gas (as given by Wang and Chong, 2025); Ru 3d5/2 at 280 eV from the Fermi level in ruthenium (as given by the X-Ray Data Booklet).", "known_errors": "Our lab check was on faces of metals, clean and with atoms or small molecules. r²SCAN missed 19 measured shifts of the substrate's own top atoms by 0.07 eV on average, or 20% of their mean size (RPBE by 0.06 eV and PBEsol by 0.06 eV), and by 0.1 at most, and had the right sign in 15 of the 15 of 0.2 eV or more. It missed 34 binding energies by 0.20 eV on average, or 0.05% (RPBE by 0.26 eV and PBEsol by 0.27 eV), and by 0.7 at most. In a change of those from one species or surface to another it missed by 0.29 eV, or 23% of the changes' mean size. That met our own marks. It had no case like this one, with such a species on this sort of substrate, so these values' errors may be larger. A transition metal's own line in a compound is less sure: r²SCAN missed 6 measured shifts of Ti, Cr, Fe and Co between gases by 0.45 eV on average, or 18% (HSE06 by 0.30 eV). The scale of Hf is set in a metallic crystal, and carries over to other materials less well. On such scales r²SCAN's binding energies of gases were off from measurements by -0.1 to +0.1 eV for Sn, -1.2 to -0.3 eV for Ti, -1.1 to -0.3 eV for Cr, +0.3 to +0.4 eV for Fe and +0.2 to +0.9 eV for Co (at most 0.3%), and no other element was tested. A distance between such a line and another element's has that error too, and shifts between like compounds should be surer. On the molecules by which we chose the PAW files, r²SCAN's shifts differed on average from those of all-electron PySCF, whose whole core relaxes, by 0.04 eV for Hf (2%; 3 molecules; 0.25 eV in the final-state part alone), 0.03 eV for O (2%; 8 molecules; 0.05 eV in the final-state part alone), 0.05 eV for C (1%; 10 molecules; 0.03 eV in the final-state part alone) and 0.34 eV for Ru (5%; 3 molecules; 0.07 eV in the final-state part alone). In tests on Al, Cu or Ru, a line moved by 0.02 eV on average and 0.07 at most with the holes twice as far apart, at the same coverage (6 holes, in PBEsol); by 0.01 eV on average and 0.02 at most with a finer k-mesh (6 holes, in PBEsol); by 0.04 eV on average and 0.14 at most with a cutoff of 600 eV and exact projectors (6 holes, in r²SCAN). At the top of a tall species the holes' distance moved one by 0.11 eV. No thicker slab of a metal was tested. No shift of a surface species from a free molecule was checked against measurements, and such a one also has the error of the face's vacuum level. The lines are for this coverage, and include the field of the species in the other cells. In three PBEsol tests outside metals, a quarter of the coverage moved a line by 0.14 to 0.37 eV, or 14 to 27% of the species' change to the vacuum level. A line also depends on its structure: bonds 0.02 Å shorter moved one molecule's Hf 4f by 0.22 eV.", "substrate": {"about": "Its own lines are of a hole in a supercell of 96 atoms of the bulk crystal, at the slab's calculated lattice. The scales' crystals have lattices of their own, so even a pure metal's line can differ a little from the one that sets its scale.", "binding_energy_eV": {"Ru 3d5/2": {"r²SCAN": 279.99, "RPBE": 280.0, "PBEsol": 279.99}}, "clean_face's_work_function_eV": {"r²SCAN": 5.21, "RPBE": 5.02, "PBEsol": 5.3}, "work_function_with_the_species_in_r²SCAN_eV": 4.25}, "lines": [{"line": "Hf 4f7/2", "atom": "Hf1", "which_is": "Hf in Hf(OtBu)4, bonded to 4 O, and to O of the surface", "atoms_like_it_with_itself": 1, "bond_lengths_ang": {"O": [1.93, 1.94, 2.19, 2.21], "surface O": [2.17]}, "height_over_the_clean_face's_outermost_heavy_atom_ang": 1.7, "binding_energy_eV": {"r²SCAN": 15.79, "RPBE": 15.64, "PBEsol": 15.49}, "shifts": [{"from": "free Hf(OtBu)4's Hf bonded to 4 O", "eV": {"r²SCAN": -0.08, "RPBE": -0.12, "PBEsol": 0.02}, "initial-state_part_in_r²SCAN_eV": 2.0, "final-state_part_in_r²SCAN_eV": -2.08}], "in_r²SCAN": {"bader_charge_without_and_with_the_hole_e": [2.54, 2.53], "species'_gain_of_bader_electrons_with_the_hole": 0.73, "correction_for_the_hole's_images_already_included_eV": -0.02}}, {"line": "O 1s", "atom": "O2", "which_is": "O in Hf(OtBu)4, bonded to C and Hf, and to Ru of the surface", "atoms_like_it_with_itself": 2, "bond_lengths_ang": {"C": [1.47], "Hf": [2.19], "surface Ru": [2.33]}, "height_over_the_clean_face's_outermost_heavy_atom_ang": 1.2, "binding_energy_eV": {"r²SCAN": 530.28, "RPBE": 530.29, "PBEsol": 530.45}, "shifts": [{"from": "free Hf(OtBu)4's O bonded to C and Hf", "eV": {"r²SCAN": -0.72, "RPBE": -0.76, "PBEsol": -0.58}, "initial-state_part_in_r²SCAN_eV": 1.58, "final-state_part_in_r²SCAN_eV": -2.3}], "in_r²SCAN": {"bader_charge_without_and_with_the_hole_e": [-1.16, -0.72], "species'_gain_of_bader_electrons_with_the_hole": 0.45, "range_of_the_like_atoms'_initial-state_shifts_from_this_one_eV": [0.0, 0.16], "correction_for_the_hole's_images_already_included_eV": -0.02}}, {"line": "C 1s", "atom": "C3", "which_is": "C in Hf(OtBu)4, bonded to O and 3 C", "atoms_like_it_with_itself": 4, "bond_lengths_ang": {"O": [1.42], "C": [1.53, 1.53, 1.53]}, "height_over_the_clean_face's_outermost_heavy_atom_ang": 3.1, "binding_energy_eV": {"r²SCAN": 286.19, "RPBE": 286.2, "PBEsol": 286.23}, "shifts": [{"from": "free Hf(OtBu)4's C bonded to O and 3 C", "eV": {"r²SCAN": -0.36, "RPBE": -0.43, "PBEsol": -0.31}, "initial-state_part_in_r²SCAN_eV": 1.03, "final-state_part_in_r²SCAN_eV": -1.39}], "in_r²SCAN": {"bader_charge_without_and_with_the_hole_e": [0.58, -0.49], "species'_gain_of_bader_electrons_with_the_hole": 0.38, "range_of_the_like_atoms'_initial-state_shifts_from_this_one_eV": [-0.03, 0.19], "correction_for_the_hole's_images_already_included_eV": -0.11}}, {"line": "O 1s", "atom": "O4", "which_is": "O in Hf(OtBu)4, bonded to C and Hf", "atoms_like_it_with_itself": 2, "bond_lengths_ang": {"C": [1.42], "Hf": [1.93]}, "height_over_the_clean_face's_outermost_heavy_atom_ang": 2.6, "binding_energy_eV": {"r²SCAN": 530.49, "RPBE": 530.48, "PBEsol": 530.6}, "shifts": [{"from": "free Hf(OtBu)4's O bonded to C and Hf", "eV": {"r²SCAN": -0.54, "RPBE": -0.59, "PBEsol": -0.46}, "initial-state_part_in_r²SCAN_eV": 1.08, "final-state_part_in_r²SCAN_eV": -1.62}], "in_r²SCAN": {"bader_charge_without_and_with_the_hole_e": [-1.22, -0.72], "species'_gain_of_bader_electrons_with_the_hole": 0.44, "range_of_the_like_atoms'_initial-state_shifts_from_this_one_eV": [0.0, 0.14], "correction_for_the_hole's_images_already_included_eV": -0.06}}, {"line": "C 1s", "atom": "C5", "which_is": "C in Hf(OtBu)4, bonded to 3 H and C", "atoms_like_it_with_itself": 12, "bond_lengths_ang": {"H": [1.09, 1.09, 1.09], "C": [1.53]}, "height_over_the_clean_face's_outermost_heavy_atom_ang": 4.6, "binding_energy_eV": {"r²SCAN": 284.64, "RPBE": 284.74, "PBEsol": 284.63}, "shifts": [{"from": "free Hf(OtBu)4's C bonded to 3 H and C", "eV": {"r²SCAN": -0.18, "RPBE": -0.23, "PBEsol": -0.13}, "initial-state_part_in_r²SCAN_eV": 1.0, "final-state_part_in_r²SCAN_eV": -1.18}], "in_r²SCAN": {"bader_charge_without_and_with_the_hole_e": [0.01, -1.07], "species'_gain_of_bader_electrons_with_the_hole": 0.37, "range_of_the_like_atoms'_initial-state_shifts_from_this_one_eV": [-0.25, 0.43], "correction_for_the_hole's_images_already_included_eV": -0.24}}, {"line": "Ru 3d5/2", "atom": "Ru6", "which_is": "surface Ru bonded to 9 Ru, and to O of the species", "atoms_like_it_with_itself": 2, "bond_lengths_ang": {"Ru": "2.62 to 2.78", "species O": [2.33]}, "height_over_the_clean_face's_outermost_heavy_atom_ang": -1.1, "binding_energy_eV": {"r²SCAN": 279.63, "RPBE": 279.66, "PBEsol": 279.7}, "shifts": [{"from": "the substrate's own line", "eV": {"r²SCAN": -0.36, "RPBE": -0.34, "PBEsol": -0.3}, "initial-state_part_in_r²SCAN_eV": -0.28, "final-state_part_in_r²SCAN_eV": -0.08}], "in_r²SCAN": {"bader_charge_without_and_with_the_hole_e": [0.16, -0.13], "range_of_the_like_atoms'_initial-state_shifts_from_this_one_eV": [0.0, 0.09], "correction_for_the_hole's_images_already_included_eV": 0.0}}, {"line": "O 1s", "atom": "O7", "which_is": "surface O bonded to 3 Ru, and to Hf of the species", "atoms_like_it_with_itself": 1, "bond_lengths_ang": {"Ru": [2.05, 2.05, 2.06], "species Hf": [2.17]}, "height_over_the_clean_face's_outermost_heavy_atom_ang": 0.1, "binding_energy_eV": {"r²SCAN": 530.55, "RPBE": 530.61, "PBEsol": 530.86}, "in_r²SCAN": {"bader_charge_without_and_with_the_hole_e": [-1.02, -0.72], "correction_for_the_hole's_images_already_included_eV": 0.0}}], "agreement_of_the_functionals": {"shifts_whose_sign_they_agree_on": 5, "shifts_whose_sign_they_disagree_on": 0, "other_shifts_within_0.1_eV_of_zero_in_one_or_more": 1, "their_mean_span": "0.13 eV, or 33% of the shifts' mean size"}, "clean_face's_top_atoms'_binding_energies_in_r²SCAN_eV": ["O bonded to 3 Ru, 0.0 Å deep: 530.12", "Ru bonded to O and 9 Ru, 1.1 Å deep: 280.10", "Ru bonded to 9 Ru, 1.2 Å deep: 279.49", "Ru bonded to 12 Ru, 3.2 Å deep: 280.20"], "structure": {"about": "In Å, with z along the outward normal. The atoms with lines are numbered, and the rest of the species and the slab's nearest atoms follow.", "cell_ang": [[14.271, 0.0, 0.0], [-7.136, 12.359, 0.0], [0.0, 0.0, 23.0]], "atoms": ["Hf1 0.00 0.00 0.00", "O2 0.58 2.05 -0.50", "C3 2.88 -0.87 1.48", "O4 1.62 -0.51 0.92", "C5 2.93 -0.41 2.94", "Ru6 0.58 2.67 -2.75", "O7 -1.42 0.37 -1.61", "C -2.57 1.60 2.95", "C -2.74 0.70 1.73", "C -3.54 1.39 0.62", "C -3.51 -0.54 2.16", "O -1.45 0.35 1.24", "H -3.54 1.84 3.38", "H -1.97 1.08 3.70", "H -2.07 2.54 2.70", "H -3.01 2.25 0.20", "H -4.51 1.74 0.99", "H -3.72 0.68 -0.20", "H -3.63 -1.24 1.33", "H -4.51 -0.25 2.49", "H -3.02 -1.05 2.99", "C 1.84 4.02 0.27", "C 0.71 3.05 0.57", "C -0.61 3.77 0.73", "C 1.08 2.35 1.88", "H 2.78 3.50 0.09", "H 1.61 4.64 -0.60", "H 1.97 4.71 1.11", "H -0.90 4.29 -0.18", "H -1.39 3.05 0.97", "H -0.56 4.50 1.54", "H 0.35 1.61 2.19", "H 2.05 1.87 1.77", "H 1.15 3.10 2.67", "C 3.98 -0.20 0.66", "C 3.06 -2.38 1.43", "H 4.96 -0.40 1.09", "H 3.96 -0.60 -0.36", "H 3.83 0.88 0.59", "H 2.91 -2.75 0.42", "H 2.36 -2.88 2.11", "H 4.07 -2.65 1.75", "H 3.83 -0.82 3.42", "H 2.96 0.67 3.04", "H 2.06 -0.79 3.48", "C -0.72 -2.61 1.80", "C -0.84 -3.11 0.36", "C -2.29 -3.47 0.08", "C 0.07 -4.32 0.25", "O -0.44 -2.08 -0.59", "H -1.00 -3.42 2.48", "H 0.31 -2.33 2.02", "H -1.36 -1.76 1.99", "H -2.71 -4.15 0.82", "H -2.36 -4.03 -0.88", "H -2.91 -2.57 0.03", "H -0.25 -5.12 0.93", "H 1.10 -4.05 0.48", "H 0.05 -4.75 -0.76", "Ru -1.99 1.94 -2.80", "Ru -2.53 -0.85 -2.82", "Ru 0.16 0.06 -2.89", "Ru -3.00 -3.40 -2.84", "O -0.41 5.73 -1.70", "O 2.63 -3.16 -1.69", "Ru -0.45 -2.53 -2.78", "Ru 1.23 5.38 -2.80", "Ru 6.21 7.07 -2.83", "O 3.67 2.11 -1.68", "O 5.15 5.95 -1.45", "Ru 8.69 7.94 -2.81", "Ru 1.12 1.25 -4.90", "Ru 4.68 -0.79 -2.87", "Ru -0.94 3.03 -4.87", "Ru 1.62 3.92 -4.86", "Ru 2.58 0.89 -2.81", "Ru -1.49 4.44 -2.79", "Ru 3.12 3.65 -2.81", "Ru -4.49 0.98 -2.88", "Ru 3.67 6.23 -2.79", "Ru 8.26 5.45 -2.81", "Ru 2.10 -1.61 -2.80", "Ru -1.45 0.38 -4.96"]}, "run_times": ["the ground state of a slab in VASP, in PBEsol and then RPBE and then r²SCAN (176 atoms): 11,943 s on 32 vCPUs (Intel Xeon).", "a core hole of a slab in VASP, in PBEsol and then RPBE and then r²SCAN, 7 runs (176 atoms): 4,674 to 12,328 s each on 32 vCPUs (AMD EPYC, Intel Xeon)."]}